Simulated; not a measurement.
{"formula": "MnGe2I6", "space_group": "P-31m", "property": "band gap", "method": {"name": "HSE06, without phonons or spin–orbit coupling, but for the values that name the coupling", "program": "dft", "known_error": "We have no test on such magnets, and in our tests on 44 magnetic insulators of 3d metals HSE06 missed the measured gap by 0.7 eV on average."}, "notes": ["Whether the gap is direct is judged in the zone of the magnetic cell, which is twice as large as the crystal's primitive cell and folds its bands.", "Excitations within a partly filled d shell can absorb light far below this gap.", "That is with the moments along c, and is only an estimate, since a magnet's band edges may be other states in the two methods.", "The remaining notes are on the crystal's structure and ground state.", "r²SCAN+U+rVV10 can choose the wrong magnetic order, or give one to a crystal that really has none."], "caution": "The crystal's structure or ground state is in some doubt; see the notes after the results.", "structure": {"cell": {"a": 7.283, "c": 6.867}, "sites": [["Mn", "1a", 0, 0, 0], ["Ge", "2c", "1/3", "2/3", 0], ["I", "6k", 0.3257, 0, 0.2493]], "relaxed_in": "r²SCAN+U+rVV10 (U = 1.7 eV on Mn)", "starting_structure": "a calculated one from the Alexandria database"}, "values": {"band_gap_eV": 3.03, "gap_type": "indirect, but nearly direct", "least_direct_gap_eV": 3.04, "band_gap_with_spin_orbit_eV": 2.93, "sizes_of_the_largest_moments_within_atomic_spheres_μB": {"Mn": 4.62}}, "ground_state": {"method": "r²SCAN+U+rVV10", "program": "dft", "energy_above_hull_meV_per_atom": 1, "band_gap_eV": 2.61, "band_gap_with_spin_orbit_eV": 2.5, "magnetic_order": "antiferromagnetic"}, "notes_on_the_results": {"notes": ["The gap with spin–orbit coupling is HSE06's, less the 0.10 eV that the coupling takes from the gap in r²SCAN+U+rVV10 on this structure.", "The remaining notes are on the crystal's structure and ground state.", "The ground state's band edges weren't searched for again with spin–orbit coupling, so its gap with that may be too wide."]}, "run_times": {"this_property": ["HSE06 single point with band energies (18 atoms, 12 k-points, bands at 5 k-points, spin-polarised): 2.3 min on 16 vCPUs (AMD EPYC).", "PBEsol+U single point (18 atoms, 2×2×2 k-mesh, spin-polarised): 14 s on 4 vCPUs (Intel Xeon Platinum 8488C).", "HSE06 single point (18 atoms, 12 k-points, spin-polarised): 27 s on 16 vCPUs (AMD EPYC).", "Together these used 45 vCPU-minutes."]}}